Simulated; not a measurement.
{"formula": "Ba2TaN3", "space_group": "C2/c", "property": "spin–orbit splittings at the band edges", "method": {"name": "r²SCAN with spin–orbit coupling", "program": "dft", "known_error": "In our tests on 11 semiconductors with no atom heavier than tellurium, r²SCAN's split-off energies were typically 5% under the measured ones (in Carrier and Wei, arXiv:cond-mat/0403409), while its gaps are usually too narrow, and its spin splittings have had only one test against measurement (Sakano et al., arXiv:1205.3005)."}, "notes": ["The bands, and so the gap, were made self-consistent with spin–orbit coupling, with no atom moved.", "The crystal has an inversion, which with time reversal keeps every level twofold, so no band's spins are split.", "Coordinates of k are in the reciprocal axes of the conventional cell.", "The remaining notes are on the crystal's structure and ground state.", "One of its competing phases is an azide, and r²SCAN makes azides too stable beside N₂. So an azide can seem stable though the real one would release energy by giving off N₂.", "The gap in r²SCAN is typically 20 to 30% too narrow, by our tests."], "structure": {"cell": {"a": 6.171, "b": 11.853, "c": 13.303, "beta": 91.19}, "sites": [["Ba", "8f", 0.2435, 0.1141, 0.4238], ["Ba", "8f", 0.2495, 0.1977, 0.859], ["Ta", "8f", 0.2403, 0.4972, 0.3336], ["N", "4e", 0, 0.0072, 0.25], ["N", "4e", 0, 0.5599, 0.25], ["N", "8f", 0.1911, 0.3428, 0.3713], ["N", "8f", 0.2255, 0.0903, 0.0503]], "relaxed_in": "r²SCAN", "starting_structure": "a calculated one from the Materials Project"}, "values": {"r²SCAN_gap_without_the_coupling_eV": 2.38, "r²SCAN_gap_with_the_coupling_eV": 2.37, "valence_top_at": "near k = (0.03, 1, 0)", "conduction_bottom_at": "near k = (0, 0.75, 0)", "valence_spin_splitting_meV": 0, "valence_spin_splitting_coefficient_α_eV_Å": 0, "conduction_spin_splitting_meV": 0, "conduction_spin_splitting_coefficient_α_eV_Å": 0}, "ground_state": {"method": "r²SCAN", "program": "dft", "energy_above_hull_meV_per_atom": 0, "magnetic_order": "none"}, "notes_on_the_results": {"notes": ["Without the coupling, neither edge is a threefold level that lies clear of the other bands, so no split-off energy is given."]}, "run_times": {"this_property": ["r²SCAN+SOC single point with band energies (24 atoms, 24 k-points, with a search for the band edges over many further k-points): 33 s on 16 vCPUs (AMD EPYC)."]}}